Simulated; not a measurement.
{"film": "amorphous InGaZnO₄ of low density (5.24 g/cm³)", "defect": "one N in place of an O", "series": "N atoms in place of O in amorphous InGaZnO₄ of low density (5.24 g/cm³), from site to site", "method": "Plane-wave PAW DFT in our DFT code, at the one k-point (¼, ¼, ¼) and at the film's own fixed lattice. r²SCAN found the structures, with the middle of a smooth cutoff at 330 eV in the searches and then at 540 eV. HSE06, DD-PBE0 and HISS are single points at those structures, at 510 eV. DD-PBE0 has 1/ε∞ = 0.307 of exact exchange, by the film's calculated ε∞, and HISS is a double range-separated hybrid. An even number of electrons was relaxed without spin, and then tested for a lower magnetic state in r²SCAN, but not in the hybrids. \"HSE06, relaxed\" is no single point, but has each structure converged again in HSE06. At each charge DFT relaxed starting structures about the site. Where a first round of those gave a form of the wanted sort, with an even number of electrons, a learned potential proposed more. The lowest form of that sort was taken, which needn't be the lowest in the cell. Where hops were searched, it then settled, step by step, into any lower minimum that it reaches with its charge kept, either over less than 0.2 eV or, if that minimum is no hop away, by a way no higher than its lowest hop. The film wasn't annealed about it. At −1 it's the ion N³⁻ at the chosen O's site, or within 2.5 Å of it. At 0 that N has one hole, and at +1 it's bonded to a neighbouring O, wherever the two then lie. A lone N with two holes, or one that is bonded to several O, wasn't searched. A single hole counts as trapped if two atoms have at least 0.45 of its spin in r²SCAN, by Hirshfeld's moments. r²SCAN tends to spread a hole, and to distort the film too little about it. It may find none where a hybrid would, and the hybrids' single points may bind one too weakly. That, or a missed form, would make the correlation energy U too low. A formation energy has the Fermi level at the same method's conduction edge, counts N from ½N₂ and O from ½O₂ at rest, and has Kumagai and Oba's correction for a charge's images. A level (q/q′) is the Fermi level at which those charges' lowest forms tie. Unless they say otherwise, levels are counted from the same method's conduction edge in the perfect cell, with its atoms at rest, so a positive one is in the band. The valence edge is that cell's highest filled level, and a level under it means that the holes would rather be in the band. Two charges' forms may lie at different places, and what is calculated from both then includes the energy of that move. The edges are from a 2×2×2 mesh through Γ. Electrons that spread over more than a quarter of the atoms are the band's, and give no value. Atoms' charges and spins, lengths and harmonic wavenumbers are r²SCAN's, the last with all but the defect's own atoms held. A free energy adds the ideal gases, those atoms' modes and an O₂'s spin states, less the chosen O's three modes for each O of the film that those atoms include or replace, and no other change in the film's vibrations or edges. To see whether the glass itself had relaxed, each of r²SCAN's forms was undone and relaxed, which can miss a gain. A form one hop away wasn't, and may include one. It's the end of a hop that was recorded, and others may end lower. In, Ga and Zn count as bonded to O, F or N within 2.65, 2.35 and 2.5 Å, and to Cl within 0.35 more. Two anions are bonded within 2.1 Å, or 2.3 with Cl. A metal's count of O leaves out an added O₂. Its bond to O is broken or made if it passes that length by 0.15 Å on both sides. Coordinates are in Å from the middle of the defect's anions, or from the O that has most of a lone hole, as are a form's distances to the chosen site and to other forms. The film's change leaves out any atom that is added or taken out, with its bonds.", "film's_making": "The film is modelled by 8 cubic, periodic and stoichiometric cells of 168 atoms, with no surface and no hydrogen of their own. A learned potential cooled each from a melt, at 10 K/ps from 1,900 to 700 K, in a swollen box that it then released, which left it less dense, with wider voids. r²SCAN relaxed the cells to zero pressure, though a cube keeps a shear stress of about 1 GPa, and aged them: it put a vacancy (neutral, and +2) or a proton at each O, or a hydride beside each metal atom, relaxed, undid that and relaxed again, and kept any form that was over 0.04 eV lower with no O–O or metal–metal bond. A wider search can still find lower ones. A sputtered or ALD film isn't made so, and its structure may differ.", "known_errors": "At 30 sites of ten such defects in three compositions, r²SCAN's search was repeated with up to twice the starts and other random shakes. Of their 55 forms, 51 kept their energy within 0.05 eV. The other four differed by 0.3 to 0.5 eV (20 to 35% of r²SCAN's mean gap), two each way, so a search can miss a lower form. In cells four times as large, relaxed again in r²SCAN at the lower cutoff and with no new search, 55 formation energies moved by 0.13 eV, and 39 levels by 0.12 (root mean squares; both about 9% of that gap). Those of charged added O, of two holes and of two trapped electrons moved by up to 0.5. At the same structures, 16 r²SCAN levels differed in VASP by 0.04 eV, and 47 formation energies by 0.08 (root mean squares; 3 and 6% of that gap). From each method's conduction edge, 27 two-electron levels of added O, and of N, F or Cl in an O's place, lay on average 0.60 eV higher in r²SCAN than in the RPA with G₀W₀'s edge, and 0.42 higher in HSE06 (20 and 14% of G₀W₀'s gap). DD-PBE0's and HISS's differed from the RPA's by 2 and 4% of it (root mean squares).", "lab_check": "No energy or level of this defect in an amorphous film was compared with a measurement, so those and their trends with composition are unchecked. In crystals, the enthalpies of making Zn₃N₂, GaN and InN from their metals' oxides and N₂, with O₂ given off, were compared with measured ones, at 298 K and with r²SCAN's harmonic modes. HSE06's were 8% too low (0.39 eV for each N; a root mean square), which misses our bar of 0.2 eV, DD-PBE0's 8%, r²SCAN's 6% and HISS's 3%. HSE06's changes between metals were off by 22% of the measured changes, within our bar of 50%. In crystalline ZnO, the (0/−1) level's depth under the conduction edge was compared with a measured optical threshold. HSE06's was 45% too shallow (0.95 eV), which misses our bar of 0.3 eV, r²SCAN's 72%, DD-PBE0's 30% and HISS's 27%, though a threshold can overstate a level's depth. There HSE06 puts most of the neutral form's hole on N, as is observed. The level's change between oxides is unchecked. HSE06's gap of amorphous InGaZnO₄ is 21% under measured ones, and DD-PBE0's and HISS's are 8 to 9% over.", "cell": {"atoms": "In24 Ga24 Zn24 O96", "side_Å": 13.19, "film's_density_g/cm³": 5.24}, "site": "cell 5, site 151 (Ga2Zn), an O that was chosen at random, apart from its cell's others", "that_O_in_the_perfect_film": {"its_metals_(and_how_many_O_each_has)": "Ga at 1.84 Å (4 O), Ga at 1.84 Å (5 O), Zn at 2.04 Å (4 O)", "Bader_charge_e": -1.31, "electron's_potential_energy_over_the_mean_at_O_eV": -0.25, "atoms_within_3.5_Å_of_it_xyz": "O 0.00 0.00 0.00; Ga -1.57 0.28 -0.92; Ga 0.51 0.48 1.71; Zn 1.32 0.37 -1.51; O 0.45 2.12 -1.95; O -2.10 2.00 -0.76; O -0.08 2.52 1.70; O 1.37 -1.33 -2.41; O 1.32 -1.24 2.51; O -1.48 -0.46 -2.68; O -0.89 0.15 3.01; O -3.08 -0.73 -0.54; O 2.28 1.17 2.03; In -0.55 3.35 -0.38; O 3.02 1.21 -1.26; O -0.48 -3.38 0.69"}, "cell's_gap_eV": {"r²SCAN": 1.35, "HSE06": 2.49, "DD-PBE0": 3.74, "HISS": 3.38, "HSE06, relaxed": 2.54}, "calculated_static_permittivity_in_the_correction": 10.0, "charges": [{"charge": "+1", "starting_structures": "33, of which 1 shared their charge with a band, or had no bond to hold it", "it_is": "N bonded to an O", "bonds": ["O–N at 1.517 Å"], "its_anions": [{"atom": "O", "its_metals_(and_how_many_O_each_has)": "In at 2.11 Å (5 O), In at 2.27 Å (6 O)", "Bader_charge_e": -0.89}, {"atom": "N", "its_metals_(and_how_many_O_each_has)": "Ga at 1.86 Å (3 O), Ga at 1.87 Å (3 O)", "Bader_charge_e": -0.91}], "from_the_chosen_site_Å": 1.13, "film's_change": {"furthest_move": "Zn by 1.80 Å", "move_over_0.5_Å": "3 Zn, 7 O, 2 Ga and 2 In", "bonds_broken": "2 In–O, 3 Ga–O and 2 Zn–O", "bonds_made": "2 In–O, 2 Ga–O and 3 Zn–O"}, "atoms_within_3.5_Å_xyz": "O -0.74 -0.10 0.15; N 0.74 0.10 -0.15; Ga 0.48 1.32 -1.55; Ga 1.69 0.23 1.45; In -1.31 -1.30 -1.48; In -1.79 0.21 2.13; O 0.31 0.44 2.81; O -0.26 0.08 -2.84; O -0.71 2.67 -1.02; O 0.40 -3.10 0.48; O -1.31 -1.84 2.43", "its_own_atoms'_wavenumbers_cm⁻¹": [826, 767, 522, 337, 288, 210], "highest_filled_Kohn–Sham_level,_where_it's_over_the_valence_edge_and_lies_at_the_defect,_from_the_conduction_edge_eV": {"r²SCAN": -0.99, "HSE06": -1.98, "DD-PBE0": -3.21, "HISS": -2.9, "HSE06, relaxed": -1.84}, "formation_energy_eV": {"r²SCAN": 5.22, "HSE06": 5.48, "DD-PBE0": 6.15, "HISS": 6.32, "HSE06, relaxed": 5.5}, "of_which_the_images'_correction_in_r²SCAN_eV": 0.11, "to_add_for_a_free_energy_eV": {"against": "1 bar of N₂ and 0.2 bar of O₂"}}, {"charge": "0", "starting_structures": "6, of which 1 shared their charge with a band, or had no bond to hold it", "its_anions": [{"atom": "N", "its_metals_(and_how_many_O_each_has)": "Ga at 1.89 Å (3 O), Ga at 1.89 Å (4 O), Zn at 1.99 Å (3 O)", "Bader_charge_e": -1.16, "spin": 0.78}], "atoms_with_at_least_0.1_of_the_hole's_spin": [{"atom": "N", "its_metals_(and_how_many_O_each_has)": "Ga at 1.89 Å (3 O), Ga at 1.89 Å (4 O), Zn at 1.99 Å (3 O)", "Bader_charge_e": -1.16, "spin": 0.78, "is_the_defect's_own_atom": true}], "from_the_chosen_site_Å": 0.06, "film's_change": {"furthest_move": "O by 0.07 Å"}, "atoms_within_3.5_Å_xyz": "N 0.00 0.00 0.00; Ga -1.64 0.20 -0.92; Ga 0.49 0.43 1.78; Zn 1.33 0.28 -1.46; O 0.43 2.05 -1.91; O -2.15 1.94 -0.75; O -0.11 2.47 1.73; O 1.36 -1.40 -2.43; O 1.29 -1.29 2.54; O -1.54 -0.54 -2.69; O -0.91 0.10 3.08; O 2.26 1.12 2.09; O -3.16 -0.79 -0.57; In -0.59 3.30 -0.36; O 3.02 1.14 -1.25", "formation_energy_eV": {"r²SCAN": 4.32, "HSE06": 4.42, "DD-PBE0": 4.43, "HISS": 4.49, "HSE06, relaxed": 4.41}}, {"charge": "−1", "starting_structures": "23", "it_is": "a nitride ion", "its_anions": [{"atom": "N", "its_metals_(and_how_many_O_each_has)": "Ga at 1.80 Å (3 O), Ga at 1.82 Å (3 O), Zn at 1.93 Å (3 O)", "Bader_charge_e": -1.58}], "from_the_chosen_site_Å": 0.2, "film's_change": {"furthest_move": "Ga by 0.42 Å", "bonds_broken": "1 Ga–O"}, "atoms_within_3.5_Å_xyz": "N 0.00 0.00 0.00; Ga 0.56 0.25 1.69; Ga -1.58 0.44 -0.79; Zn 1.27 0.55 -1.35; O 0.40 2.34 -1.91; O -1.55 -0.28 -2.63; O 1.43 -1.11 -2.48; O -2.16 2.18 -0.70; O -0.86 0.27 3.06; O 1.31 -1.25 2.66; O -3.17 -0.51 -0.51; O 2.17 1.23 2.14; O -0.52 -3.24 0.82; O 3.21 -1.19 0.29", "its_own_atoms'_wavenumbers_cm⁻¹": [853, 585, 278], "highest_filled_Kohn–Sham_level,_where_it's_over_the_valence_edge_and_lies_at_the_defect,_from_the_conduction_edge_eV": {"r²SCAN": -0.31, "HSE06": -1.17, "DD-PBE0": -2.34, "HISS": -1.92, "HSE06, relaxed": -1.21}, "formation_energy_eV": {"r²SCAN": 4.12, "HSE06": 3.93, "DD-PBE0": 3.46, "HISS": 3.72, "HSE06, relaxed": 3.9}, "of_which_the_images'_correction_in_r²SCAN_eV": 0.15, "to_add_for_a_free_energy_eV": {"against": "1 bar of N₂ and 0.2 bar of O₂", "100 °C": -0.05}}], "between_the_charges'_forms_in_r²SCAN_Å": {"+1 and 0": 1.2, "+1 and −1": 1.2, "0 and −1": 0.2}, "levels_from_the_conduction_edge_eV": {"(+1/−1)": {"r²SCAN": -0.55, "HSE06": -0.77, "DD-PBE0": -1.34, "HISS": -1.3, "HSE06, relaxed": -0.8}, "(+1/0)": {"r²SCAN": -0.9, "HSE06": -1.06, "DD-PBE0": -1.72, "HISS": -1.83, "HSE06, relaxed": -1.08}, "(0/−1)": {"r²SCAN": -0.2, "HSE06": -0.49, "DD-PBE0": -0.97, "HISS": -0.77, "HSE06, relaxed": -0.52}}, "those_levels_over_the_valence_edge_eV": {"(+1/−1)": {"r²SCAN": 0.8, "HSE06": 1.71, "DD-PBE0": 2.4, "HISS": 2.08, "HSE06, relaxed": 1.75}, "(+1/0)": {"r²SCAN": 0.45, "HSE06": 1.43, "DD-PBE0": 2.02, "HISS": 1.55, "HSE06, relaxed": 1.46}, "(0/−1)": {"r²SCAN": 1.15, "HSE06": 2.0, "DD-PBE0": 2.77, "HISS": 2.61, "HSE06, relaxed": 2.03}}, "correlation_energy_U,_the_second_electron's_level_less_the_first's_eV": {"r²SCAN": 0.71, "HSE06": 0.57, "DD-PBE0": 0.75, "HISS": 1.07, "HSE06, relaxed": 0.56}, "stablest_of_these_charges_at_the_conduction_edge,_before_any_hop": {"r²SCAN": "−1", "HSE06": "−1", "DD-PBE0": "−1", "HISS": "−1", "HSE06, relaxed": "−1"}, "those_methods_agree_on_it": true, "formation_energy_of_this_site's_bare_vacancy,_before_any_settling_elsewhere,_by_charge_eV": {"+2": {"r²SCAN": 4.19, "HSE06": 4.31, "DD-PBE0": 5.33, "HISS": 5.22, "HSE06, relaxed": 4.36}, "0": {"r²SCAN": 3.52, "HSE06": 3.35, "DD-PBE0": 3.43, "HISS": 3.74, "HSE06, relaxed": 3.34}}, "energy_of_filling_it_from_½N₂,_with_electrons_at_the_conduction_edge_eV": {"from charge 0 to −1": {"r²SCAN": 0.61, "HSE06": 0.59, "DD-PBE0": 0.04, "HISS": -0.02, "HSE06, relaxed": 0.55}, "from charge +2 to −1": {"r²SCAN": -0.07, "HSE06": -0.38, "DD-PBE0": -1.87, "HISS": -1.49, "HSE06, relaxed": -0.46}}, "note_on_the_runs": "A run of rough relaxations has up to four, with the time of all and the steps of the longest.", "run_times": ["rough r²SCAN relaxations of a search, in our DFT code, 31 runs (168 atoms): 143 to 1,108 s each on 4 vCPUs (AMD EPYC, Intel Xeon).", "relaxations with a learned potential, and not DFT, 2 runs (168 atoms): 6 s each on one shared H100.", "r²SCAN relaxation and single point, in our DFT code, 4 runs (168 atoms): 183 to 686 s each on 8 vCPUs (AMD EPYC, Intel Xeon).", "single points in HSE06, DD-PBE0, HISS, with the search for lower states, in our DFT code, 3 runs (168 atoms): 54 to 102 s each on one H100.", "HSE06 relaxation and single point, in our DFT code, 3 runs (168 atoms): 24 to 47 s each on one H100.", "r²SCAN force constants by finite differences, in our DFT code, 3 runs (168 atoms): 200 to 925 s each on 8 vCPUs (AMD EPYC, Intel Xeon).", "the molecule N₂ in each method, with its modes, in our DFT code (2 atoms): 323 s on 8 vCPUs (Intel Xeon).", "the molecule O₂ in each method, in our DFT code (2 atoms): 46 s on one H200.", "rough r²SCAN relaxations of a search, in our DFT code (168 atoms): 62 s on 8 vCPUs (AMD EPYC).", "single points in HSE06, DD-PBE0, HISS, with the search for lower states, in our DFT code (168 atoms): 46 s on one H200.", "HSE06 relaxation and single point, in our DFT code (168 atoms): 27 s on one H200.", "single points in r²SCAN, HSE06, DD-PBE0, HISS, with the search for lower states, in our DFT code (168 atoms): 127 s on one H200.", "single points in HSE06, with the search for lower states, in our DFT code (168 atoms): 38 s on one H200."]}